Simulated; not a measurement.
{"formula": "BaBi2O6", "space_group": "Fddd", "property": "Seebeck coefficient against doping and temperature", "of": {"carriers": "holes"}, "method": {"name": "Boltzmann equation at a constant relaxation time, on r²SCAN's bands with spin–orbit coupling", "program": "The DFT code and BoltzTraP2 26.3.1", "known_error": "In our only tests with gaps over 1 eV in r²SCAN, on three oxides and TiCoSb, whose gaps reach 2.2 eV, it fell short of all 14 measured coefficients, typically by a third. Our checks add no k-points between the lines that a note describes, so a value can occasionally be off by several times what they show, above all where many bands cross near an edge, as in a supercell."}, "notes": ["Each mass is that of one parabolic band with as many holes and the same conductivity or Seebeck coefficient.", "The values without an axis are for grains of all orientations side by side.", "While one sign of carrier conducts, the coefficient depends on how the relaxation time changes with energy, and not on its length. The second set of values has scattering in proportion to the density of states, which in doped crystals missed measurements by more, nearly always falling short, and sometimes had the wrong sign.", "Doping only moves the Fermi level in the static crystal's bands, which is crude at 10²¹ per cm³. Phonon drag and polarons are left out, and whether the crystal can be so doped or so heated isn't calculated.", "The remaining notes are on the crystal's structure and ground state.", "The gap in r²SCAN is typically 20 to 30% too narrow, by our tests."], "caution": "Some of these results are doubtful; see the notes after them.", "values": {"net_doping_per_cm3": [1e+18, 1e+19, 1e+20, 1e+21], "seebeck_coefficient_microvolt_per_K": {"300 K": [628, 430, 239, 93], "600 K": [754, 556, 360, 185], "900 K": [832, 635, 438, 250]}, "seebeck_coefficient_with_scattering_by_density_of_states_microvolt_per_K": {"300 K": [566, 368, 176, 16], "600 K": [669, 471, 274, 89], "900 K": [706, 541, 344, 153]}, "seebeck_coefficient_by_axis_microvolt_per_K": {"a": {"300 K": [684, 486, 295, 152], "600 K": [816, 618, 421, 236], "900 K": [872, 675, 478, 283]}, "b": {"300 K": [621, 423, 231, 79], "600 K": [736, 538, 342, 163], "900 K": [807, 610, 413, 224]}, "c": {"300 K": [620, 422, 230, 76], "600 K": [741, 542, 347, 172], "900 K": [828, 631, 434, 248]}}, "conductivity_over_relaxation_time_1e18_per_ohm_m_s": {"300 K": [0.0097, 0.096, 0.92, 6.3], "600 K": [0.0053, 0.053, 0.51, 4.2], "900 K": [0.0034, 0.034, 0.33, 3.0]}, "conductivity_over_relaxation_time_by_axis_1e18_per_ohm_m_s": {"a": {"300 K": [0.0036, 0.036, 0.36, 3.9], "600 K": [0.0033, 0.033, 0.33, 3.1], "900 K": [0.0027, 0.027, 0.27, 2.6]}, "b": {"300 K": [0.013, 0.13, 1.2, 7.7], "600 K": [0.0064, 0.063, 0.61, 4.7], "900 K": [0.0037, 0.037, 0.36, 3.1]}, "c": {"300 K": [0.013, 0.12, 1.2, 7.4], "600 K": [0.0062, 0.062, 0.6, 4.6], "900 K": [0.0038, 0.038, 0.37, 3.3]}}, "undoped_seebeck_coefficient_microvolt_per_K": {"900 K": -827}, "undoped_seebeck_coefficient_with_scattering_by_density_of_states_microvolt_per_K": {"900 K": -906}, "undoped_seebeck_coefficient_by_axis_microvolt_per_K": {"a": {"900 K": -850}, "b": {"900 K": -809}, "c": {"900 K": -823}}, "undoped_conductivity_over_relaxation_time_1e18_per_ohm_m_s": {"900 K": 0.00037}, "undoped_conductivity_over_relaxation_time_by_axis_1e18_per_ohm_m_s": {"a": {"900 K": 0.00036}, "b": {"900 K": 0.00035}, "c": {"900 K": 0.0004}}, "undoped_carriers_of_each_sign_per_cm3": {"900 K": 7100000000000000.0}, "fermi_level_below_the_valence_band_top_eV": {"300 K": [-0.13, -0.07, 0.0, 0.09], "600 K": [-0.33, -0.22, -0.09, 0.04], "900 K": [-0.58, -0.4, -0.22, -0.03]}, "conductivity_mass_in_electron_masses": {"300 K": [2.9, 2.9, 3.1, 4.5], "600 K": [5.3, 5.4, 5.5, 6.8], "900 K": [8.4, 8.4, 8.5, 9.4]}, "seebeck_mass_in_electron_masses": {"300 K": [2.8, 2.8, 2.9, 3.3], "600 K": [3.8, 3.8, 3.8, 4.2], "900 K": [4.6, 4.6, 4.7, 4.9]}, "highest_power_factor_over_relaxation_time_1e10_W_per_m_K2_s": {"300 K": 6.3, "600 K": 14, "900 K": 19}, "doping_at_that_power_factor_per_cm3": {"300 K": 3e+20, "600 K": 1e+21, "900 K": 1e+21}, "seebeck_coefficient_at_that_power_factor_microvolt_per_K": {"300 K": 150, "600 K": 185, "900 K": 250}, "gap_of_these_bands_eV": 1.64}, "structure": {"origin_choice": 2, "cell": {"a": 7.96, "b": 8.138, "c": 19.291}, "sites": [["Ba", "8a", 0.125, 0.125, 0.125], ["Bi", "16g", 0.125, 0.125, 0.5403], ["O", "16e", 0.4572, 0.125, 0.125], ["O", "32h", 0.087, 0.3695, 0.027]], "relaxed_in": "r²SCAN", "starting_structure": "a guess, made by putting other elements into another crystal's structure, and relaxing or resizing it with learned potentials"}, "ground_state": {"method": "r²SCAN", "program": "dft", "energy_above_hull_meV_per_atom": 24, "magnetic_order": "none"}, "notes_on_the_results": {"notes": ["The bands have a gap of 1.64 eV, against a gap of 1.61 eV without spin–orbit coupling.", "Within 0.3 eV of their top, the valence bands have maxima at Γ (one valley), at a point near k = (0, 0.28, 0) (2 valleys, 0.14 eV lower), at a point near k = (0.31, 0.14, 1) (2 valleys, 0.17 eV lower), at a point near k = (0, 0.17, 0) (2 valleys, 0.19 eV lower) and further off at other points. Here k is in the reciprocal axes of the conventional cell. Valleys with a barrier of under 15 meV between them count as one. Where two bands cross, the interpolation can make the crossing look like a valley.", "The sums count the calculated bands' states within 1.2 eV of the band edges, with BoltzTraP2's limit on the Fermi function's argument (fd._FD_XMAX) set to 60. For the second set, our script finds the mean squared velocity at each energy in bins of 0.005 meV, on up to eight randomly shifted k-meshes.", "BoltzTraP2 interpolated the bands from 274 k-points that symmetry leaves distinct, and misses further points near the edges by about 1 meV. The crystal's lattice planes lie up to 9.6 Å apart, so each k-point near a band edge was put on a line of 12 across the zone, at right angles to those planes. As a check, the sums were repeated with lines of half as many, and with a Fourier series that is smoother from one line to the next, each time with other random shifts. That changes the given tables of Seebeck coefficients and conductivities by 2% or less, with a coefficient's size taken as at least 86 μV/K and at most 500.", "At 900 K and light doping, the undoped crystal's own electrons and holes shrink the second set's values. Those values then hang on the gap.", "The undoped values hang on the gap, and the coefficient above all on the assumption that electrons and holes have the same relaxation time. At 900 K they hold only for a perfect crystal, since a real one's defects can outnumber so few carriers. At 300 and 600 K so few carriers cross the gap that they aren't given.", "The highest power factor is sought among the dopings of 10¹⁷ to 10²¹ per cm³ that give the coefficient the carriers' own sign, and leave the Fermi level within 0.5 eV of the gap. At 600 and 900 K it is still rising at one of those limits.", "The remaining notes are on the crystal's structure and ground state.", "The crystal lies 24 meV per atom above another structure of this formula, one built by analogy with a form of SrBi₂O₆, in space group P-31m."]}, "run_times": {"this_property": ["r²SCAN+SOC single point with band energies, 3 runs (18 atoms, 32 k-points): from 18 s (bands at 25 k-points) to 32 s (bands at 57 k-points) on 16 vCPUs (AMD EPYC), summing to 71 s.", "r²SCAN+SOC single point with band energies (18 atoms, 32 k-points, bands at 194 k-points): 2.5 min on 16 vCPUs (Intel Xeon).", "BoltzTraP2, band interpolation and Boltzmann transport, 3 runs (18 atoms, 20 bands): from 17 s (191 irreducible k-points) to 25 s (274 irreducible k-points) on 4 vCPUs (AMD EPYC), summing to 60 s.", "BoltzTraP2, band interpolation and search for valleys (18 atoms, 20 bands, 86 irreducible k-points): 3 s on 4 vCPUs (AMD EPYC).", "Together these used 64 vCPU-minutes."]}}